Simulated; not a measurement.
{"formula": "Sr3GeO5", "space_group": "I4cm", "property": "lattice thermal conductivity", "of": {"temperature_K": 300}, "method": {"name": "harmonic phonons by finite displacements in r²SCAN", "program": "Our DFT code for the forces and phonopy 4.13 for the interpolation, with our own scripts for the force constants and sums", "known_error": "In our tests of r²SCAN, 11 of 136 crystals with a measured structure had an imaginary mode, and in 7 crystals whose lowest mode was at 20i to 73i cm⁻¹, VASP's lay within 9 cm⁻¹ of it."}, "notes": ["Wavevectors q are in the reciprocal axes of the conventional cell.", "The remaining notes are on the crystal's structure and ground state.", "The gap in r²SCAN is typically 20 to 30% too narrow, by our tests."], "caution": "The crystal's structure or ground state is in some doubt; see the notes after the results.", "structure": {"cell": {"a": 6.878, "c": 11.27}, "sites": [["Sr", "4a", 0, 0, 0], ["Sr", "8c", 0.1804, 0.6804, 0.2411], ["Ge", "4b", 0.5, 0, 0.4899], ["O", "4a", 0, 0, 0.2303], ["O", "8c", 0.1406, 0.6406, 0.5869], ["O", "8c", 0.1407, 0.6407, 0.8928]], "relaxed_in": "r²SCAN", "starting_structure": "a calculated one from the Materials Project"}, "values": {"conductivity_W_per_m_K": null}, "ground_state": {"method": "r²SCAN", "program": "our DFT code", "energy_above_hull_meV_per_atom": 24, "magnetic_order": "none"}, "notes_on_the_results": {"notes": ["No conductivity was calculated, since the Boltzmann equation needs every phonon to be real.", "There are imaginary modes at 1 of the 4 wavevectors that were calculated. The lowest calculated mode is 98i cm⁻¹ at the zone-boundary point q = (0, 0, 1). It has 99% of its kinetic energy on O. O moves furthest. So the crystal would distort at 0 K, unless zero-point motion prevents it. Heat can make such a structure stable, which harmonic phonons can't show.", "The remaining notes are on the crystal's structure and ground state.", "Another structure of this formula, one from the Materials Project in space group P4/ncc, lies 18 meV per atom below the crystal."]}, "run_times": {"this_property": ["Our DFT code, r²SCAN single point (18 atoms, 4×4×4 k-mesh): 20 s on 4 vCPUs (AMD EPYC).", "Our DFT code, r²SCAN single point, 72 runs: from 8 s (18 atoms, 4×4×4 k-mesh) to 37 s (36 atoms, 32 k-points) on 16 vCPUs (AMD EPYC), summing to 25 min.", "Our DFT code, r²SCAN DFPT permittivity and Born charges with their ground state (18 atoms, 32 k-points, further k-points of its own for the field's response): 16 s on 16 vCPUs (AMD EPYC).", "phonopy, phonon spectrum and thermal properties from given force constants (18 atoms): 5 s on 4 vCPUs (AMD EPYC).", "phonopy, phonon density of states from given force constants (18 atoms): 3 s on 4 vCPUs (AMD EPYC).", "Together these used 6.7 vCPU-hours."]}}